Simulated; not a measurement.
{"formula": "C6H14CuN2O6", "space_group": "P2_1", "property": "band gap", "method": {"name": "HSE06, without phonons or spin–orbit coupling", "program": "dft", "known_error": "In our tests on nine magnetic oxides of copper, HSE06's gap was always wider than the measured one, by 1.4 eV on average."}, "notes": ["Excitations within a partly filled d shell can absorb light far below this gap.", "Coordinates of k are in the reciprocal axes of the conventional cell.", "The remaining notes are on the crystal's structure and ground state.", "r²SCAN binds monovalent Cu in oxides too weakly against divalent Cu and the metal, by about 0.1 eV for each Cu atom in our test against measurement. So it makes Cu₂O unstable against CuO and Cu, though the real one is stable.", "r²SCAN+rVV10 can choose the wrong magnetic order, or give one to a crystal that really has none."], "structure": {"cell": {"a": 5.107, "b": 8.455, "c": 11.144, "beta": 101.3}, "sites": [["N", "2a", 0.1084, 0, 0.2608], ["N", "2a", 0.2813, 0.2877, 0.3178], ["H", "2a", -0.0194, 0.6917, 0.1729], ["H", "2a", 0.0484, 0.4617, 0.8041], ["H", "2a", 0.0771, 0.9905, 0.7971], ["H", "2a", 0.1001, 0.1362, 0.6856], ["H", "2a", 0.1794, 0.9038, 0.313], ["H", "2a", 0.2758, 0.7489, 0.9065], ["H", "2a", 0.0966, 0.7989, 0.9995], ["H", "2a", 0.2455, 0.0712, 0.1015], ["H", "2a", 0.2516, 0.5211, 0.0012], ["H", "2a", 0.4007, 0.3629, 0.9843], ["H", "2a", 0.3657, 0.7096, 0.4425], ["H", "2a", 0.4171, 0.5624, 0.224], ["H", "2a", 0.4252, 0.9347, 0.5777], ["H", "2a", 0.4865, 0.9736, 0.2117], ["Cu", "2a", 0.0065, 0.1707, 0.3678], ["C", "2a", 0.0094, 0.6007, 0.2435], ["C", "2a", 0.1987, 0.4478, 0.4817], ["C", "2a", 0.3047, 0.5801, 0.2969], ["C", "2a", 0.3217, 0.0581, 0.1999], ["C", "2a", 0.3609, 0.433, 0.3816], ["C", "2a", 0.4291, 0.2165, 0.2507], ["O", "2a", 0.0164, 0.3498, 0.4876], ["O", "2a", 0.2241, 0.4095, 0.9786], ["O", "2a", 0.2497, 0.5672, 0.5512], ["O", "2a", 0.261, 0.7431, 0.994], ["O", "2a", 0.3528, 0.7683, 0.7712], ["O", "2a", 0.4151, 0.7178, 0.3625]], "relaxed_in": "r²SCAN+rVV10", "starting_structure": "a measured one from the Crystallography Open Database"}, "values": {"band_gap_eV": 3.91, "gap_type": "indirect", "valence_top_at": "zone-boundary point k = (0.5, 0.5, −0.5)", "conduction_bottom_at": "zone-boundary point k = (0.5, 0, 0)", "least_direct_gap_eV": 3.95, "least_direct_gap_at": "zone-boundary point k = (0.5, 0.5, −0.5)", "sizes_of_the_largest_moments_within_atomic_spheres_μB": {"Cu": 0.72}}, "ground_state": {"method": "r²SCAN+rVV10", "program": "dft", "energy_above_hull_meV_per_atom": 139, "band_gap_eV": 1.74, "magnetic_order": "antiferromagnetic"}, "notes_on_the_results": {"notes": ["The remaining notes are on the crystal's structure and ground state.", "Its volume ends 8% smaller than in the measured structure from which it began. The calculation leaves out thermal and zero-point expansion."]}, "run_times": {"this_property": ["HSE06 single point with band energies (58 atoms, 16 k-points, bands at 5 k-points, spin-polarised): 2.5 min on 16 vCPUs (AMD EPYC)."]}}